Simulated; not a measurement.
{"material": "amorphous Hf₀.₇Mg₀.₃O₁.₇ on monolayer WSe₂", "family": "amorphous insulators on monolayer channels", "design": {"channel": "WSe2", "host": "Hf", "guest": "Mg", "share": 0.3, "nitrogen": 0}, "what": "one cell of amorphous Hf₀.₇Mg₀.₃O₁.₇", "formula": "Hf28Mg12O68", "method": "Quenched from the melt with the learned potential PET-MAD, which also gave the vibrations, and relaxed with its cell in r²SCAN (our DFT code). The gap with vibrations is from one snapshot, so its difference from the gap at rest is noisy. A gap is at Γ. It passes over one filled level for every 20 anions, and up to as many empty ones that are spread over fewer than ten atoms. The optical permittivity is from r²SCAN in VASP.", "check_against_measurements": {"summary": "This method failed its check, against 20 barriers for holes by photoemission on MoS₂ and WS₂ of one or more layers. A change of insulator was 1.31 eV off (root mean square), where 0.5 was allowed and predicting no change gives 1.28. The values were 1.0 eV off, and the worst, one each of TiO₂ and ZnO, 2.5 eV. Three changes of channel on silica were 0.95 eV off, against 0.57. Six conduction edges by internal photoemission were from 0.4 eV too low to 1.4 eV too high. These figures are from before hydrogen was tethered to the anions in the melt. The channel's gap, which the barrier for electrons subtracts, is unchecked, as are the density, the permittivity and the bonds.", "properties": {}}, "caveats": ["By our own rule, a cell is partly crystallised if its cations' strongest Bragg peak is over half a perfect crystal's. Glassy ones have 0.15 to 0.4 of it, and some lie between.", "The hybrid's gaps of these glasses can miss those of real films by about 2 eV either way. Silica's is 9.9 eV against a measured 8.9 (Afanas'ev and Stesmans, 2000)."], "quench_ps": 13.8, "partly_crystallised": false, "density_g_cm3": 8.399, "optical_permittivity_zz": 4.104, "gap_ev": {"r2scan": 4.663, "hse06": 5.782, "dielectric_dependent_pbe0": 6.477, "dielectric_dependent_pbe0_with_vibrations": 6.278}, "cations": {"Hf": {"anions_around": 6.607, "median_bond_angstrom": 2.12}, "Mg": {"anions_around": 5.417, "median_bond_angstrom": 2.076}}, "largest_force_left_ev_angstrom": 0.021, "structure_from_learned_potential": {"lattice_angstrom": [[10.798, 0.0, 0.0], [0.0, 10.798, 0.0], [0.0, 0.0, 10.798]], "sites_fractional": [["O", 0.7683, 0.3739, 0.3015], ["O", 0.0064, 0.4059, 0.1546], ["Hf", 0.7049, 0.9577, 0.1484], ["O", 0.6159, 0.815, 0.2617], ["O", 0.5908, 0.9635, 0.5008], ["O", 0.2849, 0.3032, 0.8413], ["O", 0.3344, 0.0772, 0.8948], ["O", 0.3023, 0.8847, 0.0442], ["O", 0.0046, 0.3235, 0.4182], ["Hf", 0.262, 0.3758, 0.5152], ["O", 0.3839, 0.7242, 0.2346], ["Hf", 0.0995, 0.2709, 0.2619], ["O", 0.4114, 0.8041, 0.5198], ["Mg", 0.3847, 0.6312, 0.5581], ["O", 0.0092, 0.7776, 0.6369], ["Mg", 0.5674, 0.4271, 0.6691], ["O", 0.7777, 0.0102, 0.3219], ["Mg", 0.7759, 0.194, 0.2993], ["Mg", 0.7251, 0.9354, 0.8572], ["O", 0.9426, 0.5967, 0.7893], ["O", 0.4732, 0.2717, 0.0806], ["O", 0.1243, 0.7309, 0.0159], ["Mg", 0.7742, 0.726, 0.3293], ["Hf", 0.3155, 0.5401, 0.2498], ["Hf", 0.412, 0.1784, 0.2279], ["Hf", 0.4945, 0.9008, 0.651], ["O", 0.9441, 0.9881, 0.4971], ["O", 0.0661, 0.8028, 0.3596], ["Mg", 0.8998, 0.1582, 0.0261], ["O", 0.2338, 0.7462, 0.7172], ["Hf", 0.5561, 0.6789, 0.1225], ["Hf", 0.0965, 0.5328, 0.0248], ["Mg", 0.9999, 0.1668, 0.5149], ["Hf", 0.5876, 0.4454, 0.3391], ["Hf", 0.0005, 0.9531, 0.707], ["O", 0.8587, 0.8336, 0.1867], ["O", 0.6584, 0.6176, 0.9849], ["O", 0.7111, 0.5656, 0.7502], ["O", 0.92, 0.6183, 0.0453], ["Hf", 0.1044, 0.6061, 0.6977], ["O", 0.6824, 0.591, 0.2387], ["O", 0.0817, 0.9297, 0.8797], ["Hf", 0.4715, 0.8995, 0.3526], ["Hf", 0.8263, 0.7075, 0.6744], ["O", 0.5775, 0.0929, 0.8856], ["O", 0.4701, 0.5822, 0.7041], ["O", 0.4376, 0.8372, 0.8239], ["Hf", 0.277, 0.7467, 0.8958], ["Hf", 0.2079, 0.8171, 0.2002], ["O", 0.6497, 0.8091, 0.7291], ["Hf", 0.634, 0.2504, 0.9849], ["O", 0.4201, 0.6435, 0.971], ["O", 0.0754, 0.9402, 0.1368], ["Hf", 0.8363, 0.4941, 0.1632], ["O", 0.4834, 0.5016, 0.1805], ["O", 0.2775, 0.9118, 0.3484], ["O", 0.0667, 0.1751, 0.9426], ["O", 0.951, 0.1569, 0.2113], ["Mg", 0.4617, 0.9645, 0.974], ["Hf", 0.0605, 0.6141, 0.3896], ["O", 0.2814, 0.2562, 0.3632], ["O", 0.853, 0.3738, 0.6795], ["O", 0.1761, 0.4583, 0.3529], ["O", 0.8356, 0.982, 0.0039], ["O", 0.1651, 0.9743, 0.6056], ["O", 0.9588, 0.5619, 0.5507], ["Hf", 0.432, 0.2002, 0.7777], ["Hf", 0.2546, 0.0787, 0.4814], ["O", 0.8081, 0.2165, 0.5008], ["O", 0.7796, 0.7656, 0.5053], ["O", 0.4102, 0.0666, 0.6411], ["O", 0.1888, 0.2172, 0.5876], ["O", 0.4239, 0.0776, 0.3984], ["Hf", 0.8509, 0.4143, 0.4853], ["O", 0.6653, 0.4659, 0.5067], ["Hf", 0.7891, 0.1909, 0.6918], ["Hf", 0.1869, 0.0505, 0.9995], ["O", 0.1526, 0.6371, 0.2161], ["Hf", 0.9679, 0.9738, 0.3092], ["O", 0.4161, 0.3228, 0.604], ["Hf", 0.8357, 0.454, 0.8506], ["O", 0.2357, 0.1604, 0.1507], ["O", 0.2522, 0.4486, 0.0969], ["O", 0.6107, 0.2226, 0.6688], ["O", 0.4112, 0.5042, 0.4197], ["Hf", 0.9518, 0.8215, 0.007], ["O", 0.5291, 0.3545, 0.8561], ["O", 0.7545, 0.4002, 0.0245], ["Mg", 0.1838, 0.8126, 0.5383], ["O", 0.2036, 0.6297, 0.5185], ["O", 0.7134, 0.1507, 0.1236], ["O", 0.8024, 0.0034, 0.6965], ["O", 0.5497, 0.2654, 0.3399], ["Mg", 0.7688, 0.9498, 0.5068], ["O", 0.1975, 0.5703, 0.868], ["O", 0.9917, 0.1533, 0.7017], ["Hf", 0.5632, 0.6717, 0.8347], ["O", 0.7998, 0.2395, 0.875], ["O", 0.1491, 0.4291, 0.6591], ["Hf", 0.1104, 0.2833, 0.7865], ["O", 0.8933, 0.5758, 0.329], ["O", 0.1051, 0.0992, 0.3705], ["O", 0.0163, 0.4061, 0.897], ["Mg", 0.5308, 0.1767, 0.511], ["O", 0.4984, 0.0138, 0.1845], ["O", 0.8698, 0.8174, 0.8338], ["Mg", 0.3827, 0.4108, 0.9713], ["O", 0.6088, 0.8545, 0.0156]]}, "structure_after_r2scan": {"lattice_angstrom": [[10.935, 0.005, 0.033], [0.005, 11.006, 0.085], [0.033, 0.085, 10.477]], "sites_fractional": [["O", 0.7616, 0.3737, 0.2955], ["O", 0.0004, 0.4129, 0.156], ["Hf", 0.7047, 0.9611, 0.147], ["O", 0.616, 0.8186, 0.265], ["O", 0.5927, 0.9733, 0.494], ["O", 0.2837, 0.2974, 0.8418], ["O", 0.3345, 0.0729, 0.8948], ["O", 0.2998, 0.8822, 0.0434], ["O", 0.003, 0.3236, 0.4142], ["Hf", 0.2682, 0.3734, 0.5144], ["O", 0.3833, 0.7266, 0.2396], ["Hf", 0.0991, 0.2747, 0.2553], ["O", 0.4316, 0.8011, 0.5216], ["Mg", 0.3716, 0.642, 0.5737], ["O", 0.0127, 0.7779, 0.6404], ["Mg", 0.5595, 0.4233, 0.6683], ["O", 0.7837, 0.0128, 0.3194], ["Mg", 0.7827, 0.1959, 0.2963], ["Mg", 0.7252, 0.9294, 0.8588], ["O", 0.9488, 0.5968, 0.7958], ["O", 0.4726, 0.2765, 0.08], ["O", 0.1232, 0.7332, 0.0079], ["Mg", 0.7743, 0.7263, 0.33], ["Hf", 0.316, 0.5421, 0.2542], ["Hf", 0.4079, 0.1786, 0.2253], ["Hf", 0.5035, 0.9026, 0.6513], ["O", 0.9461, 0.9869, 0.4992], ["O", 0.0587, 0.7996, 0.3542], ["Mg", 0.8999, 0.1564, 0.0193], ["O", 0.2434, 0.739, 0.7105], ["Hf", 0.5557, 0.6828, 0.1299], ["Hf", 0.0949, 0.5359, 0.0265], ["Mg", 0.9971, 0.1682, 0.5114], ["Hf", 0.5844, 0.4406, 0.3429], ["Hf", 0.995, 0.9546, 0.7059], ["O", 0.8574, 0.8349, 0.1872], ["O", 0.6624, 0.6233, 0.9942], ["O", 0.7193, 0.5668, 0.7542], ["O", 0.9232, 0.6245, 0.0522], ["Hf", 0.1076, 0.6064, 0.697], ["O", 0.679, 0.593, 0.2483], ["O", 0.0752, 0.9358, 0.8811], ["Hf", 0.4684, 0.9002, 0.3516], ["Hf", 0.8324, 0.706, 0.677], ["O", 0.5742, 0.0968, 0.8904], ["O", 0.4743, 0.5795, 0.7082], ["O", 0.4405, 0.8348, 0.8227], ["Hf", 0.2833, 0.7432, 0.8956], ["Hf", 0.2079, 0.8158, 0.2045], ["O", 0.6537, 0.8064, 0.7284], ["Hf", 0.6339, 0.2527, 0.9831], ["O", 0.4249, 0.6474, 0.976], ["O", 0.0785, 0.9396, 0.1388], ["Hf", 0.8272, 0.5014, 0.1582], ["O", 0.4826, 0.5059, 0.1854], ["O", 0.2717, 0.904, 0.3616], ["O", 0.0692, 0.175, 0.9421], ["O", 0.9538, 0.1597, 0.2062], ["Mg", 0.4612, 0.9636, 0.9781], ["Hf", 0.0576, 0.611, 0.3858], ["O", 0.2789, 0.2588, 0.3597], ["O", 0.8576, 0.3694, 0.6739], ["O", 0.175, 0.4604, 0.357], ["O", 0.836, 0.9843, 0.0025], ["O", 0.1628, 0.9724, 0.611], ["O", 0.9604, 0.5615, 0.5534], ["Hf", 0.4323, 0.1953, 0.778], ["Hf", 0.251, 0.0793, 0.4885], ["O", 0.8109, 0.2154, 0.4936], ["O", 0.786, 0.7707, 0.5061], ["O", 0.41, 0.0618, 0.6413], ["O", 0.1882, 0.2181, 0.5942], ["O", 0.4144, 0.0741, 0.3955], ["Hf", 0.8516, 0.4163, 0.4794], ["O", 0.6664, 0.4595, 0.5109], ["Hf", 0.7878, 0.1885, 0.688], ["Hf", 0.1857, 0.0481, 0.998], ["O", 0.1568, 0.638, 0.2128], ["Hf", 0.9692, 0.9761, 0.3066], ["O", 0.4177, 0.3136, 0.6046], ["Hf", 0.8434, 0.449, 0.844], ["O", 0.2356, 0.1581, 0.148], ["O", 0.2489, 0.4466, 0.1017], ["O", 0.6115, 0.2133, 0.6661], ["O", 0.4066, 0.5025, 0.4294], ["Hf", 0.9541, 0.8227, 0.0085], ["O", 0.5271, 0.3517, 0.8513], ["O", 0.753, 0.4033, 0.0178], ["Mg", 0.1659, 0.8189, 0.5258], ["O", 0.1984, 0.6417, 0.5083], ["O", 0.7114, 0.1514, 0.124], ["O", 0.7977, 0.0045, 0.696], ["O", 0.5415, 0.2657, 0.3412], ["Mg", 0.769, 0.9508, 0.5052], ["O", 0.2039, 0.5692, 0.8702], ["O", 0.9885, 0.1508, 0.7016], ["Hf", 0.5685, 0.6699, 0.8359], ["O", 0.7999, 0.2392, 0.8742], ["O", 0.158, 0.4347, 0.6568], ["Hf", 0.1126, 0.2816, 0.7837], ["O", 0.888, 0.5693, 0.3333], ["O", 0.1051, 0.1011, 0.3713], ["O", 0.0208, 0.4048, 0.8957], ["Mg", 0.5307, 0.1661, 0.5072], ["O", 0.4944, 0.0145, 0.1788], ["O", 0.8704, 0.8172, 0.8344], ["Mg", 0.3761, 0.4034, 0.9688], ["O", 0.6114, 0.8572, 0.0132]]}, "run_times": ["r²SCAN and HSE06 on the channel in our DFT code, 2 runs (3 to 12 atoms): 24 to 45 s each on 16 vCPUs (AMD EPYC, Intel Xeon).", "melt, quench and vibrations of the glass with PET-MAD, 6 runs (108 atoms): 838 to 2,374 s each on 4 vCPUs (AMD EPYC, Intel Xeon).", "r²SCAN relaxation of the glass in our DFT code, 6 runs (108 atoms): 96 to 877 s each on 16 vCPUs (AMD EPYC).", "levels of the glass in our DFT code, once with HSE06 and twice with dielectric-dependent PBE0, 6 runs (108 atoms): 447 to 866 s each on 16 vCPUs (AMD EPYC).", "melt and quench of the film with PET-MAD, 16 runs (139 atoms): 1,595 to 2,445 s each on 4 vCPUs (AMD EPYC).", "relaxation of the sheet on the film with PET-MAD and D3, 16 runs (175 atoms): 423 to 785 s each on 4 vCPUs (AMD EPYC).", "r²SCAN+rVV10 relaxation of the stack in our DFT code, 16 runs (175 atoms): 116 to 274 s each on 16 vCPUs (AMD EPYC, Intel Xeon)."]}